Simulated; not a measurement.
{"formula": "Ta2AlC", "space_group": "P6_3/mmc", "property": "relaxed structure and ground state", "method": {"name": "PBE", "program": "dft", "in_general": "The crystal is relaxed with density functional theory in a plane-wave PAW code, using PBE, a GGA functional, with spin. DFT starts from a learned potential's guess (PET-MAD or PET-OMat) where that lies near the starting structure, and from the starting structure too where the guess goes far. A few collinear magnetic orders are tried wherever a moment survives, and the relaxation keeps the starting symmetry unless such an order lowers it. All this is at 0 K, for perfectly ordered crystals, without zero-point energy, spin–orbit coupling, a Hubbard U or long-range dispersion forces."}, "values": {"volume_Å3_per_atom": 14.46, "density_g_per_cm3": 11.51, "formation_energy_eV_per_atom": -0.536, "band_gap_eV": 0.0, "magnetic_order": "none"}, "structure": {"cell": {"a": 3.093, "c": 13.96}, "sites": [["Ta", "4f", "1/3", "2/3", 0.59], ["Al", "2c", "1/3", "2/3", 0.25], ["C", "2a", 0, 0, 0]], "relaxed_in": "PBE", "starting_structure": "a calculated one from the Materials Project", "before_relaxation": {"space_group": "P6_3/mmc", "cell": {"a": 3.08, "c": 13.933}, "sites": [["Ta", "4f", "1/3", "2/3", 0.5899], ["Al", "2c", "1/3", "2/3", 0.25], ["C", "2a", 0, 0, 0]]}}, "notes_on_the_results": {"notes": ["Relaxed Ta₂AlC: space group P6_3/mmc, 8 atoms in the primitive cell, 14.46 Å³ per atom, 11.51 g/cm³", "Neighbours: Ta has 3 C at 2.18 Å, 3 Al at 2.86 Å and 9 Ta (3 at 3.08 and 6 at 3.09 Å). Al has 6 Ta at 2.86 Å and 6 Al at 3.09 Å [anticuboctahedron]. C has 6 Ta at 2.18 Å [CTa₆ octahedron].", "Formation energy: −0.536 eV per atom, from bcc Ta (space group Im-3m), fcc Al (space group Fm-3m) and graphite (space group P6_3/mmc).", "Magnetism: no moments. No lower state came from starting with parallel spins.", "Band gap (PBE): none, so it is a metal. The density of states at the Fermi level, averaged over about 0.1 eV, is 0.35 per eV per atom."]}, "run_times": {"this_calculation": ["PBE single point, 5 runs (8 atoms): from 3 s (363 k-points, light settings) to 5 s (1,024 k-points) on 4 vCPUs (AMD EPYC), summing to 20 s.", "PBE relaxation, 2 runs (8 atoms): 5 s (432 k-points, 6 steps) and 7 s (1,024 k-points, 4 steps) on 4 vCPUs (AMD EPYC).", "PBE single point with band energies (8 atoms, 507 k-points, bands at 164 k-points): 7 s on 4 vCPUs (AMD EPYC).", "Together these used 2.6 vCPU-minutes."]}}